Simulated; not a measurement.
{"series": "Core levels of the products of the adsorption of B2H6 on Ru(0001)", "what_changes": "how the surface is ended", "about": "These values are gathered from the members' own records, and the series may have further members that aren't given here. A pair of members is compared in the methods that have both. The methods disagree on it if two put it in opposite orders, each by more than any stated margin, and it's otherwise too close to tell if one is within that margin. Signs are counted likewise. A percentage is null where the mean size is within the margin. Agreement between methods doesn't show that they're right.", "quantities": [{"quantity": "B 1s binding energy from the Fermi level, in eV", "methods_and_checks": ["Plane-wave PAW DFT in VASP 6.6.1, as the difference of total energies with and without a core hole, corrected on a surface for the hole's periodic images. Each functional takes the same structure, which r²SCAN+rVV10 in our DFT code relaxed, mostly from a learned potential's proposal. Each element's binding energies are tied to one measured line, so the functionals' agreement on their size shows little, and it's their changes between members that test them. The runs have a frozen core, and on our test molecules r²SCAN's 2p shifts of Al, Si, P and S were on average 6 to 7% larger than all-electron PySCF's, by up to 0.6 eV, and some metals' were off by as large a share or more. A small shift whose initial- and final-state parts nearly cancel can be off by a larger one. A member with unlike atoms of an element gives the sort that its note names. Unless the quantity names an element, that atom can be of another element from one member to the next, as the one that binds comes first. Outside metals each face has its own zero, its vacuum level, so a change of binding energy between faces includes that of their potentials, and spectra wouldn't show it as it stands. Members can differ in their site and coverage, and their own records have the known errors."], "members": [{"member": "bare Ru(0001)", "note": "1s of B in B2H5, bonded to 3 H and B, and to 3 Ru of the surface; its sort is unchecked against measurements", "r²SCAN": 189.11, "RPBE": 189.49, "PBEsol": 189.38}, {"member": "Ru(0001), with a quarter layer of O in hcp hollows (2×2)", "note": "1s of B in B2H5, bonded to 3 H and B, and to 2 Ru of the surface; its sort is unchecked against measurements", "r²SCAN": 188.67, "RPBE": 189.08, "PBEsol": 188.98}], "agreement": {"margin": 0.1, "all methods": {"on_each_member's_sign": {"agree": 2, "disagree": 0}, "on_each_pair's_order": {"agree": 1, "disagree": 0}}, "RPBE against r²SCAN": {"on_each_member's_sign": {"agree": 2, "disagree": 0}, "on_each_pair's_order": {"agree": 1, "disagree": 0}, "mean_difference": 0.395, "mean_absolute_difference_as_percent_of_the_mean_size": 0.2, "mean_absolute_difference_in_changes_between_members_as_percent_of_their_mean_size": 6.8}, "PBEsol against r²SCAN": {"on_each_member's_sign": {"agree": 2, "disagree": 0}, "on_each_pair's_order": {"agree": 1, "disagree": 0}, "mean_difference": 0.29, "mean_absolute_difference_as_percent_of_the_mean_size": 0.2, "mean_absolute_difference_in_changes_between_members_as_percent_of_their_mean_size": 9.1}}}, {"quantity": "shift from free B2H6's B bonded to 4 H and B, in eV", "methods_and_checks": ["Plane-wave PAW DFT in VASP 6.6.1, as the difference of total energies with and without a core hole, corrected on a surface for the hole's periodic images. Each functional takes the same structure, which r²SCAN+rVV10 in our DFT code relaxed, mostly from a learned potential's proposal. Each element's binding energies are tied to one measured line, so the functionals' agreement on their size shows little, and it's their changes between members that test them. The runs have a frozen core, and on our test molecules r²SCAN's 2p shifts of Al, Si, P and S were on average 6 to 7% larger than all-electron PySCF's, by up to 0.6 eV, and some metals' were off by as large a share or more. A small shift whose initial- and final-state parts nearly cancel can be off by a larger one. A member with unlike atoms of an element gives the sort that its note names. Unless the quantity names an element, that atom can be of another element from one member to the next, as the one that binds comes first. Outside metals each face has its own zero, its vacuum level, so a change of binding energy between faces includes that of their potentials, and spectra wouldn't show it as it stands. Members can differ in their site and coverage, and their own records have the known errors."], "members": [{"member": "bare Ru(0001)", "note": "1s of B in B2H5, bonded to 3 H and B, and to 3 Ru of the surface; counted from free B2H6's B bonded to 4 H and B; its sort is unchecked against measurements", "r²SCAN": -2.64, "RPBE": -2.74, "PBEsol": -2.45}, {"member": "Ru(0001), with a quarter layer of O in hcp hollows (2×2)", "note": "1s of B in B2H5, bonded to 3 H and B, and to 2 Ru of the surface; counted from free B2H6's B bonded to 4 H and B; its sort is unchecked against measurements", "r²SCAN": -2.92, "RPBE": -3.0, "PBEsol": -2.73}], "agreement": {"margin": 0.1, "all methods": {"on_each_member's_sign": {"agree": 2, "disagree": 0}, "on_each_pair's_order": {"agree": 1, "disagree": 0}}, "RPBE against r²SCAN": {"on_each_member's_sign": {"agree": 2, "disagree": 0}, "on_each_pair's_order": {"agree": 1, "disagree": 0}, "mean_difference": -0.09, "mean_absolute_difference_as_percent_of_the_mean_size": 3.2, "mean_absolute_difference_in_changes_between_members_as_percent_of_their_mean_size": 7.1}, "PBEsol against r²SCAN": {"on_each_member's_sign": {"agree": 2, "disagree": 0}, "on_each_pair's_order": {"agree": 1, "disagree": 0}, "mean_difference": 0.19, "mean_absolute_difference_as_percent_of_the_mean_size": 6.8, "mean_absolute_difference_in_changes_between_members_as_percent_of_their_mean_size": 0.0}}}, {"quantity": "shift from the substrate's own line, of a surface atom that the species has changed, in eV", "methods_and_checks": ["Plane-wave PAW DFT in VASP 6.6.1, as the difference of total energies with and without a core hole, corrected on a surface for the hole's periodic images. Each functional takes the same structure, which r²SCAN+rVV10 in our DFT code relaxed, mostly from a learned potential's proposal. Each element's binding energies are tied to one measured line, so the functionals' agreement on their size shows little, and it's their changes between members that test them. The runs have a frozen core, and on our test molecules r²SCAN's 2p shifts of Al, Si, P and S were on average 6 to 7% larger than all-electron PySCF's, by up to 0.6 eV, and some metals' were off by as large a share or more. A small shift whose initial- and final-state parts nearly cancel can be off by a larger one. A member with unlike atoms of an element gives the sort that its note names. Unless the quantity names an element, that atom can be of another element from one member to the next, as the one that binds comes first. Outside metals each face has its own zero, its vacuum level, so a change of binding energy between faces includes that of their potentials, and spectra wouldn't show it as it stands. Members can differ in their site and coverage, and their own records have the known errors."], "members": [{"member": "bare Ru(0001)", "note": "3d5/2 of surface Ru bonded to H and 9 Ru, and to 2 B of the species; its sort is unchecked against measurements", "r²SCAN": -0.16, "RPBE": -0.14, "PBEsol": -0.16}, {"member": "Ru(0001), with a quarter layer of O in hcp hollows (2×2)", "note": "3d5/2 of surface Ru bonded to H and 9 Ru, and to 2 B of the species; its sort is unchecked against measurements", "r²SCAN": -0.24, "RPBE": -0.22, "PBEsol": -0.25}], "agreement": {"margin": 0.1, "all methods": {"on_each_member's_sign": {"agree": 2, "disagree": 0}, "on_each_pair's_order": {"agree": 0, "disagree": 0, "too_close_to_tell": 1}}, "RPBE against r²SCAN": {"on_each_member's_sign": {"agree": 2, "disagree": 0}, "on_each_pair's_order": {"agree": 0, "disagree": 0, "too_close_to_tell": 1}, "mean_difference": 0.02, "mean_absolute_difference_as_percent_of_the_mean_size": 10.0, "mean_absolute_difference_in_changes_between_members_as_percent_of_their_mean_size": null}, "PBEsol against r²SCAN": {"on_each_member's_sign": {"agree": 2, "disagree": 0}, "on_each_pair's_order": {"agree": 0, "disagree": 0, "too_close_to_tell": 1}, "mean_difference": -0.005, "mean_absolute_difference_as_percent_of_the_mean_size": 2.5, "mean_absolute_difference_in_changes_between_members_as_percent_of_their_mean_size": null}}}]}